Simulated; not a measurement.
{"series": "Mo in place of the oxide's cation in the middle of the oxide, for amorphous Al₂O₃ between electrodes, by the electrode", "what_changes": "the electrode", "about": "These values are gathered from the members' own records, and the series may have further members that aren't given here. A pair of members is compared in the methods that have both. The methods disagree on it if two put it in opposite orders, each by more than any stated margin, and it's otherwise too close to tell if one is within that margin. Signs are counted likewise. A percentage is null where the mean size is within the margin. Agreement between methods doesn't show that they're right.", "quantities": [{"quantity": "the formation energy at the electrode's Fermi level, with atoms from their elements, in eV", "methods_and_checks": ["Plane-wave PAW DFT, with waves that fade out about a cutoff of 510 eV and end at 561, a shifted 2×2×1 k-mesh and 0.2 eV of Gaussian smearing, extrapolated to none. The meta-GGA r²SCAN relaxed all the atoms, and so did the screened hybrid HSE06 for a defect that was put over 3.5 Å into the oxide. The other values, with the meta-GGA LAK's and the GGA PBEsol's, are single points on r²SCAN's structures. Each functional's last run had a search for lower electronic states, and a free spin unless a note says otherwise. A hybrid gives the oxide the widest gap of these, and is the least suited to the metal. Against 10 measured barriers for electrons, in stacks with stoichiometric interfaces, HSE06 was 1.34 eV off on average (42% of their size), mostly too low. That failed our check, as it did no better between like cases than predicting no change. Against 8 measured barriers for electrons, in stacks with oxidised interfaces, HSE06 was 0.80 eV off on average (25% of their size), mostly too low. That failed our check, as it did no better between like cases than predicting no change. A defect's shift of the barrier had the measured sign in 9 of 9 cases in HSE06, as a median over sites, though 7 of those medians were under 0.1 eV. No formation energy or size of a shift was checked. The members also differ in their sites' own bonding. Each stack has its own density, of 6 to 11 × 10¹³ defects per cm², and no energy is corrected to a lone defect."], "members": [{"member": "Mo(110) with 6.2 more O per nm², 9.5 Å from the electrode's outer plane at interface 2, in the amorphous Al₂O₃, where Al119 had four O", "note": "Its charge state is 0 in HSE06, LAK and r²SCAN. In HSE06 and r²SCAN the bonding also changed over 5 Å from the defect (8 bonds), which is particular to this model, and the bands' shifts include that dipole. Atoms there moved by up to 1.1 Å, so in another cell the energy could differ by half an eV or more. ", "HSE06": 5.19, "LAK": 5.45, "r²SCAN": 5.63}, {"member": "Mo(110), 9.0 Å from the electrode's outer plane at interface 1, in the amorphous Al₂O₃, where Al225 had four O", "note": "Its charge state is +1 in HSE06 and 0 in LAK and r²SCAN. In r²SCAN the bonding also changed over 5 Å from the defect (O94–Al141), which is particular to this model, and the bands' shifts include that dipole. In HSE06 charge 0 is only 0.06 eV higher. In r²SCAN charge +1 is only 0.10 eV higher, and may well be the lower for a lone defect. By a continuum model that is good to about a factor of two, with a charge of +1 its periodic copies raise the formation energy by roughly 0.1 eV, against a lone defect's between the same electrodes. ", "HSE06": 4.56, "LAK": 4.19, "r²SCAN": 4.77}], "agreement": {"margin": 0.05, "all methods": {"on_each_member's_sign": {"agree": 2, "disagree": 0}, "on_each_pair's_order": {"agree": 1, "disagree": 0}}, "LAK against HSE06": {"on_each_member's_sign": {"agree": 2, "disagree": 0}, "on_each_pair's_order": {"agree": 1, "disagree": 0}, "mean_difference": -0.055, "mean_absolute_difference_as_percent_of_the_mean_size": 6.5, "mean_absolute_difference_in_changes_between_members_as_percent_of_their_mean_size": 100.0}, "r²SCAN against HSE06": {"on_each_member's_sign": {"agree": 2, "disagree": 0}, "on_each_pair's_order": {"agree": 1, "disagree": 0}, "mean_difference": 0.325, "mean_absolute_difference_as_percent_of_the_mean_size": 6.7, "mean_absolute_difference_in_changes_between_members_as_percent_of_their_mean_size": 36.5}}}]}